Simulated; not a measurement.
{"series": "A molecule breaks one of a surface atom's bonds (the etchant: X₂; the proton's relay: none; the surface: Si(110), with one H on each top Si atom; the site: 1; the bond: to *Si (a back bond); the atom's end groups: X; the atom's bonds to the solid: 3)", "what_changes": "the halogen X", "about": "These values are gathered from the members' own records, and the series may have further members that aren't given here. A pair of members is compared in the methods that have both. The methods disagree on it if two put it in opposite orders, each by more than any stated margin, and it's otherwise too close to tell if one is within that margin. Signs are counted likewise. A percentage is null where the mean size is within the margin. Agreement between methods doesn't show that they're right.", "quantities": [{"quantity": "the reaction energy, in eV", "methods_and_checks": ["Plane-wave PAW DFT on slabs in VASP 6.6.1, with no zero-point terms. A learned potential proposed the structures, r²SCAN+rVV10 converged them, and any other method is a single point on those. Where 17 saddles from the same search were set against experiments, mostly for small molecules on silicon and metals, r²SCAN+rVV10's energy from the gas was off by 0.38 eV on average (70% of their mean size), and too low in 16. Against seven measured activation energies of eliminations from silanes, halodisilanes and germanes in the gas, r²SCAN+rVV10 with zero-point terms was off by 0.18 eV on average (8%), and missed our mark on the changes between like reactions (0.28 eV off, or about 100% of their mean size). On those molecules ωB97M-V (7%) and CCSD(T) (5%) met our marks. The highest step of one atom's removal didn't predict the measured activation energies of eight whole etches of Si and SiO₂, and missed our mark. Three of those, all by halogens or their atoms, had a stage for which no path to a stable product was found, and the other five were off by 0.8 eV on average (about 80%). These checks, and any counts of repeated searches, are from calculations in our DFT code, another code. The quickest 26 of 28 steps that were searched afresh in both codes had the same sort of outcome, though in one a search found only a part of the path. Their r²SCAN+rVV10 barriers and other energies differed by a mean 0.018 eV (under 2%), and by at most 0.05 eV but for two reaction energies (0.13 and 0.28 eV), whose searches probably found different products. The other 2 weren't compared. RPBE has no dispersion term, so can put a state that dispersion binds, as it does a large adsorbed molecule, far too high. The methods' agreement is therefore also counted without it."], "members": [{"member": "F", "note": "Its own record lists a doubt. A search for the etchant's first reaction there has a record of its own. In the surface after the step F86 lies 2.0 Å under Si49, where it may not get directly from the gas.", "r²SCAN+rVV10": -7.6, "HSE06-D3(BJ)": -7.32, "rev-vdW-DF2": -7.2, "RPBE": -6.75}, {"member": "Cl", "note": "Its own record lists a doubt. A search for the etchant's first reaction there has a record of its own.", "r²SCAN+rVV10": -2.45, "HSE06-D3(BJ)": -2.33, "rev-vdW-DF2": -2.3, "RPBE": -1.63}, {"member": "Br", "note": "Its own record lists a doubt.", "r²SCAN+rVV10": -1.34, "HSE06-D3(BJ)": -1.37, "rev-vdW-DF2": -1.29, "RPBE": -0.51}, {"member": "I", "note": "Its own record lists a doubt. A search for the etchant's first reaction there has a record of its own. It's to the lowest product found. In the lowest product one of the etchant's atoms bridges two others.", "r²SCAN+rVV10": 0.16, "HSE06-D3(BJ)": -0.09, "rev-vdW-DF2": 0.02, "RPBE": 0.95}], "agreement": {"margin": 0.03, "all methods but RPBE": {"on_each_member's_sign": {"agree": 3, "disagree": 1}, "on_each_pair's_order": {"agree": 6, "disagree": 0}}, "all methods": {"on_each_member's_sign": {"agree": 3, "disagree": 1}, "on_each_pair's_order": {"agree": 6, "disagree": 0}}, "HSE06-D3(BJ) against r²SCAN+rVV10": {"on_each_member's_sign": {"agree": 3, "disagree": 1}, "on_each_pair's_order": {"agree": 6, "disagree": 0}, "mean_difference": 0.03, "mean_absolute_difference_as_percent_of_the_mean_size": 5.9, "mean_absolute_difference_in_changes_between_members_as_percent_of_their_mean_size": 7.1}, "rev-vdW-DF2 against r²SCAN+rVV10": {"on_each_member's_sign": {"agree": 3, "disagree": 0, "too_close_to_tell": 1}, "on_each_pair's_order": {"agree": 6, "disagree": 0}, "mean_difference": 0.115, "mean_absolute_difference_as_percent_of_the_mean_size": 6.4, "mean_absolute_difference_in_changes_between_members_as_percent_of_their_mean_size": 7.1}, "RPBE against r²SCAN+rVV10": {"on_each_member's_sign": {"agree": 4, "disagree": 0}, "on_each_pair's_order": {"agree": 6, "disagree": 0}, "mean_difference": 0.823, "mean_absolute_difference_as_percent_of_the_mean_size": 28.5, "mean_absolute_difference_in_changes_between_members_as_percent_of_their_mean_size": 0.8}}}]}